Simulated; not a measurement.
{"formula": "NiZnSi", "space_group": "P4/nmm", "property": "relaxed structure and formation energy", "method": {"name": "r²SCAN", "program": "dft", "known_error": "On alloys and other crystals with few anions or none in our tests, it missed measured formation enthalpies by 0.05 eV per atom and volumes by 1.5% on average. Its competing phases and elements may have used any of our builds. Put on one zero, their energies agreed within 0.13 meV per atom in nine of ten, but about one magnetic run in fifty ended in another state."}, "notes": ["A learned potential took the relaxation's first steps, and DFT finished it. No distortion of lower symmetry was looked for, except any that an order of spins or orbitals brings, so the crystal may be unstable against one.", "The hull is built from a list of measured and predicted phases of these elements, in the same method. Most of those were relaxed by a learned potential and then loosely by DFT, which in a few left the potential's cell as it was.", "In our tests the cohesive energies of 22 transition metals missed by 0.4 eV per atom on average, and a compound carries its elements' errors in proportion.", "The states at the Fermi level are averaged over about 0.1 eV.", "The formation energy is relative to ferromagnetic fcc Ni, hcp Zn and diamond Si.", "Our list of phases has no other structure of this formula, so none was compared."], "structure": {"origin_choice": 2, "cell": {"a": 3.765, "c": 5.577}, "sites": [["Ni", "2a", 0.75, 0.25, 0], ["Zn", "2c", 0.25, 0.25, 0.3127], ["Si", "2c", 0.25, 0.25, 0.7502]], "relaxed_in": "r²SCAN", "before_relaxation": {"source": "a calculated one from the Alexandria database", "space_group": "P4/nmm", "origin_choice": 2, "cell": {"a": 3.803, "c": 5.643}, "sites": [["Ni", "2a", 0.75, 0.25, 0], ["Zn", "2c", 0.25, 0.25, 0.3169], ["Si", "2c", 0.25, 0.25, 0.7498]]}}, "values": {"formation_energy_eV_per_atom": -0.231, "energy_above_hull_meV_per_atom": 114, "cohesive_energy_eV_per_atom": 3.83, "band_gap_eV": 0.0, "states_at_fermi_level_per_eV_per_atom": 0.47, "unenhanced_sommerfeld_coefficient_mJ_per_K2_per_mol_of_atoms": 1.1, "density_g_per_cm3": 6.39, "volume_Å3_per_atom": 13.17, "magnetic_order": "none", "dimensions_of_bonding": 3, "is_polar": false, "nearest_neighbours_Å": {"Ni–Si": 2.34, "Zn–Si": 2.44}, "neighbours": {"Ni": "4 Si at 2.34 Å, 4 Zn at 2.57 Å and 4 Ni at 2.66 Å [cuboctahedron]", "Zn": "5 Si (1 at 2.44 and 4 at 2.69 Å) and 4 Ni at 2.57 Å", "Si": "4 Ni at 2.34 Å and 5 Zn (1 at 2.44 and 4 at 2.69 Å)"}, "shortest_distances_of_other_pairs_Å": {"Zn–Zn": 3.38, "Si–Si": 3.76}, "lowest_mixture_of_other_formulas": [{"formula": "Ni2Zn3Si", "space_group": "Fd-3m", "share_of_atoms": 0.571, "formation_energy_eV_per_atom": -0.328, "structure_is_from": "the Materials Project"}, {"formula": "Ni3ZnSi5", "space_group": "C2/c", "share_of_atoms": 0.429, "formation_energy_eV_per_atom": -0.366, "structure_is_by_analogy": true}], "energy_above_that_mixture_meV_per_atom": 114}, "notes_on_the_results": {"notes": ["No lower state came from starting with parallel or opposed spins."]}, "run_times": {"relaxation_and_ground_state": ["The learned potential PET-OMat, first guess at the structure, which DFT may not use (6 atoms): 10 s on 4 vCPUs (AMD EPYC).", "r²SCAN single point, 12 runs: from 4 s (6 atoms, 392 k-points, light settings) to 9 s (12 atoms, 196 k-points, spin-polarised, light settings) on 4 vCPUs (AMD EPYC), summing to 80 s.", "r²SCAN relaxation (6 atoms, 490 k-points, 6 steps): 12 s on 4 vCPUs (AMD EPYC).", "r²SCAN single point with band energies (6 atoms, 576 k-points, bands at 260 k-points): 9 s on 4 vCPUs (AMD EPYC).", "Together these used 7.4 vCPU-minutes."]}}